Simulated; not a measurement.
{"formula": "Bi2ZrO5", "space_group": "Pnma", "property": "Bader charges", "method": {"name": "r²SCAN, with Bader's analysis of the density", "program": "our DFT code", "known_error": "In our tests on over 100 crystals, our DFT code's and VASP's mean charges of an element differed by 0.01 e in the median, and by about 0.3 e at most, in perchlorates, where our DFT code's match a calculation with all the electrons."}, "notes": ["A Bader charge is not an oxidation state: in a salt it's usually smaller, and in an alloy it also counts how the atoms share the space.", "Our own script averages the atoms' charges, and gives any maximum of the density on a bond between two like atoms of a non-metal or metalloid to those atoms.", "The values leave out spin–orbit coupling.", "The remaining notes are on the crystal's structure and ground state.", "The gap in r²SCAN is typically 20 to 30% too narrow, by our tests.", "With spin–orbit coupling a gap in r²SCAN is usually too narrow, so it needn't be nearer the real one than the gap without."], "caution": "The crystal's structure or ground state is in some doubt; see the notes after the results.", "structure": {"cell": {"a": 9.943, "b": 6.845, "c": 6.28}, "sites": [["Bi", "8d", 0.1731, 0.0003, 0.0208], ["Zr", "4c", 0.4978, 0.25, 0.9387], ["O", "4c", 0.2069, 0.25, 0.6632], ["O", "4c", 0.314, 0.25, 0.1345], ["O", "4c", 0.4917, 0.25, 0.587], ["O", "8d", 0.0843, 0.0308, 0.3464]], "relaxed_in": "r²SCAN", "starting_structure": "a calculated one from the Alexandria database"}, "values": {"mean_charges_e": {"Bi": 1.92, "Zr": 2.67, "O": -1.3}, "mean_basin_volumes_Å3": {"Bi": 16.7, "Zr": 10.2, "O": 12.7}}, "ground_state": {"method": "r²SCAN", "program": "our DFT code", "energy_above_hull_meV_per_atom": 53, "magnetic_order": "none"}, "notes_on_the_results": {"notes": ["The remaining notes are on the crystal's structure and ground state.", "The ground state's band edges weren't searched for again with spin–orbit coupling, so its gap with that may be too wide."]}, "run_times": {"this_property": ["Our DFT code, r²SCAN single point with Bader charges (32 atoms, 90 k-points): 15 s on 16 vCPUs (AMD EPYC)."]}}